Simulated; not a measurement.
{"formula": "RbCuMnSe2", "space_group": "I-4m2", "property": "altermagnetism and spin splitting", "method": {"name": "r²SCAN", "program": "dft", "known_error": "Its classing of a given order agreed with a second analysis for all 137 antiferromagnets in our tests, so it is as sure as the calculated order and structure."}, "notes": ["In the calculated order, spins are opposed in all of the Mn–Mn pairs at 4.10 Å and in none at 5.80 Å. The real crystal's pattern can be another.", "The remaining notes are on the crystal's structure and ground state.", "r²SCAN can choose the wrong magnetic order, or give one to a crystal that really has none."], "caution": "The crystal's structure or ground state is in some doubt; see the notes after the results.", "values": {"is_altermagnet": false, "largest_spin_moment_within_a_sphere_μB": 4.1}, "structure": {"cell": {"a": 4.102, "c": 14.275}, "sites": [["Rb", "2a", 0, 0, 0], ["Cu", "2c", 0, 0.5, 0.25], ["Mn", "2d", 0, 0.5, 0.75], ["Se", "4e", 0, 0, 0.353]], "relaxed_in": "r²SCAN", "starting_structure": "a calculated one, made by putting other elements into a structure from the Materials Project or the Crystallography Open Database and relaxing it with the learned potential PET-OMat"}, "ground_state": {"method": "r²SCAN", "program": "dft", "energy_above_hull_meV_per_atom": 0, "magnetic_order": "antiferromagnetic"}, "notes_on_the_results": {"notes": ["It isn't an altermagnet, since a translation takes one spin's atoms to the other's, which makes the two spins' bands the same at every k-point. None of the orders that were searched is one.", "The remaining notes are on the crystal's structure and ground state.", "Without a U, the gap in r²SCAN of a compound with moments on an open d shell can be several times too narrow."]}}